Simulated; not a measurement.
{"formula": "FeRh15Ir4", "space_group": "P4/mmm", "property": "Mössbauer parameters", "of": {"nucleus": "193Ir"}, "method": {"name": "r²SCAN", "program": "dft", "known_error": "These runs use the DFT code's usual PAW data, as the ground state did."}, "notes": ["The hyperfine field rests on the calculated magnetic order, leaves out its orbital and dipolar parts, which can be as large, and isn't given as a value. It has hardly been tested at this nucleus, and may be several times off.", "Spin–orbit coupling is left out, which can move the gradients at and beside Ir. In our tests it moved some heavy elements' by next to nothing, and Bi's in Bi₂Se₃ by over half.", "The gradients are those of the magnetic state, whose order, uneven filling of the orbitals or slight distortion can give a site a gradient or an asymmetry that the structure's symmetry forbids.", "The remaining notes are on the crystal's structure and ground state.", "r²SCAN puts the magnetic metals Cr, Fe and Co too low in energy beside many of their compounds, so one that has been made can seem unstable, most of all where that element is among its competing phases.", "r²SCAN can give a metal moments that are too large, or that the real one lacks, and can choose the wrong order."], "caution": "Some of these results are doubtful; see the notes after them.", "values": {"sites": {"Ir1": {"isomer_shift_mm_per_s": 0.7, "quadrupole_splitting_mm_per_s": 0.05, "contact_hyperfine_field_T": null}, "Ir2": {"isomer_shift_mm_per_s": 0.68, "quadrupole_splitting_mm_per_s": 0.06, "contact_hyperfine_field_T": null}}, "mean_isomer_shift_mm_per_s": 0.69}, "structure": {"cell": {"a": 3.803, "c": 19.024}, "sites": [["Fe", "1a", 0, 0, 0], ["Rh", "1c", 0.5, 0.5, 0], ["Rh", "2e", 0, 0.5, 0.5], ["Rh", "2h", 0.5, 0.5, 0.1995], ["Rh", "2h", 0.5, 0.5, 0.3994], ["Rh", "4i", 0, 0.5, 0.0992], ["Rh", "4i", 0, 0.5, 0.2992], ["Ir", "2g", 0, 0, 0.1989], ["Ir", "2g", 0, 0, 0.4001]], "relaxed_in": "r²SCAN", "starting_structure": "a calculated one from the Alexandria database"}, "ground_state": {"method": "r²SCAN", "program": "dft", "energy_above_hull_meV_per_atom": 18, "magnetic_order": "antiferromagnetic"}, "notes_on_the_results": {"notes": ["The parameters are for atoms at rest. Velocities are for the γ ray of 73 keV. The splitting has the sign of eQVzz, for the ground level's tabulated quadrupole moment Q of +751 mb (Stone, IAEA, INDC(NDS)-0833, 2021). A site's number counts its element's sites in the structure's order.", "At Ir1, a coarser mesh of k-points changes the quadrupole splitting by 0.02 mm/s.", "So its gradient, in 10²¹ V/m², isn't given as a value: Vzz = +0.27 at right angles to c and η = 0.80.", "At Ir1 the calculation gives a contact hyperfine field of size 3.5 T.", "At Ir2, a coarser mesh of k-points changes the quadrupole splitting by 0.04 mm/s.", "So its gradient, in 10²¹ V/m², isn't given as a value: Vzz = +0.42 along c and η = 0.16.", "At Ir2 the calculation gives a contact hyperfine field of size 0.8 T.", "By Löwdin's projections in the DFT code, Ir1's d orbitals hold 7.83 electrons, and dxy + dx²−y² − (dxz + dyz)/2 − dz² is 0.00, with z along the axis of Vzz; Ir2's d orbitals hold 7.85 electrons, and dxy + dx²−y² − (dxz + dyz)/2 − dz² is 0.00, with z along the axis of Vzz. These counts move charge from anions to cations, so they compare only between sites with like neighbours, and to about 0.03 electron. A positive imbalance makes Vzz more positive, but uneven p orbitals, which aren't counted, often outweigh it.", "The isomer shift is against Ir metal, from the density at the nucleus by a straight line that is fitted to the measured shifts of 7 sites. So few sites make the known error itself unsure, and five of them are complex ions, which we calculated in salts of our own choice."]}, "run_times": {"this_property": ["r²SCAN single point with electric field gradients (40 atoms, 180 k-points, spin-polarised): 3.4 min on 16 vCPUs (Intel Xeon).", "r²SCAN single point with electric field gradients on a coarser k-mesh as a check (40 atoms, 108 k-points, spin-polarised): 3.0 min on 16 vCPUs (Intel Xeon).", "r²SCAN single point (40 atoms, 392 k-points, spin-polarised): 21 min on 16 vCPUs (Intel Xeon).", "Together these used 7.2 vCPU-hours."]}}